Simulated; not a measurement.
{"formula": "Ba2MgSbAs", "space_group": "Cmc2_1", "property": "phonon spectrum", "method": {"name": "harmonic phonons by finite displacements in r²SCAN+rVV10", "program": "The DFT code for the forces and phonopy 4.13 for the interpolation, with our own scripts for the force constants and sums", "known_error": "In our tests of r²SCAN on insulators without moments, the highest optical frequency at Γ, without any longitudinal shift, was typically 1.3% from the measured one (91 crystals) and the entropy at 298 K 1.2% (62), with nine in ten within about 6 and 4%, but one soft polar mode was 30% too low."}, "notes": ["The force constants are from frozen waves at 6 distinct wavevectors, on a superlattice that is at least 9 Å across.", "The LO–TO splitting is from Born charges and ε∞ found by perturbation theory with r²SCAN.", "The optical frequencies at Γ are without the shift of the longitudinal modes.", "On a superlattice under 10 Å across the displacements may be off by 5% or more, since it has few of the long waves on which they rest.", "The sums over the modes are given whether or not the crystal survives to each temperature, and leave out anharmonicity and thermal expansion.", "An instability between the calculated wavevectors could be missed, as could a weak one to a uniform strain.", "The Debye temperature is that of a Debye spectrum with the same mean frequency, and can lie far from the usual one, which rests on the sound waves.", "The dispersion's lines are in the reciprocal axes of the conventional cell, and run from Γ up to the wave that doubles the primitive cell. A point with * is interpolated, which is least sure for the lowest branches, and can make a real mode imaginary. At ζ = 0 the longitudinal modes have their shift for that direction. On a superlattice under 10 Å across, a low mode with * can be off by half or more, as one was in our test of HfVGe.", "Wavevectors q are in the reciprocal axes of the conventional cell. After ≡ comes the shortest equivalent one.", "The values leave out spin–orbit coupling.", "The remaining notes are on the crystal's structure and ground state.", "Without spin–orbit coupling, a narrow gap in r²SCAN+rVV10 of a compound of Sb, Te, Hg or Tl can be too wide as well as too narrow.", "With spin–orbit coupling a gap in r²SCAN+rVV10 is usually too narrow, so it needn't be nearer the real one than the gap without."], "structure": {"cell": {"a": 4.781, "b": 18.314, "c": 7.948}, "sites": [["Ba", "4a", 0, 0.0312, 0], ["Ba", "4a", 0, 0.1958, 0.2936], ["Mg", "4a", 0, 0.4087, 0.1375], ["Sb", "4a", 0, 0.1695, 0.723], ["As", "4a", 0, 0.4449, 0.7957]], "relaxed_in": "r²SCAN+rVV10", "starting_structure": "a calculated one from the Open Quantum Materials Database"}, "values": {"has_imaginary_modes": false, "highest_frequency_cm-1": 269, "optical_frequencies_at_gamma_cm-1": [53, 56, 58, 65, 67, 70, 76, 88, 93, 94, 98, 100, 102, 114, 119, 122, 124, 126, 126, 129, 148, 153, 184, 232, 242, 252, 254], "highest_longitudinal_frequency_at_gamma_cm-1": 269, "frequencies_at_zone_boundary_cm-1": {"q = (1, 0, 1/2) ≡ (0, 1, 1/2)": [24, 24, 44, 44, 58, 58, 65, 65, 76, 76, 94, 94, 95, 95, 102, 102, 118, 118, 124, 124, 126, 126, 134, 134, 182, 182, 242, 242, 253, 253], "q = (0, 0, 1/2)": [28, 28, 42, 42, 47, 47, 64, 64, 77, 77, 93, 93, 95, 95, 104, 104, 118, 118, 124, 124, 127, 127, 132, 132, 183, 183, 242, 242, 253, 253], "q = (1, 0, 0) ≡ (0, 1, 0)": [30, 34, 40, 42, 55, 57, 62, 65, 67, 79, 82, 92, 94, 94, 105, 106, 115, 122, 123, 123, 126, 137, 140, 147, 153, 184, 242, 242, 253, 253], "q = (1/2, 1/2, 1/2)": [33, 33, 63, 63, 66, 66, 72, 72, 87, 87, 90, 90, 103, 103, 107, 107, 114, 114, 124, 124, 131, 131, 142, 142, 171, 171, 225, 225, 266, 266], "q = (1/2, 1/2, 0)": [53, 54, 56, 58, 64, 67, 74, 77, 79, 84, 86, 94, 96, 103, 105, 107, 116, 119, 119, 121, 127, 136, 138, 148, 161, 178, 217, 229, 263, 269]}, "dispersion_cm-1": {"(ζ, 0, 0)": {"ζ = 0": [0, 0, 0, 53, 57, 58, 65, 67, 70, 76, 88, 93, 94, 100, 101, 102, 114, 119, 122, 124, 126, 129, 148, 153, 153, 184, 232, 242, 254, 269], "ζ = 1/2*": [52, 54, 55, 58, 68, 69, 71, 74, 81, 83, 87, 94, 98, 102, 105, 106, 116, 119, 119, 121, 127, 136, 138, 148, 161, 178, 217, 229, 263, 269], "ζ = 1": [30, 34, 40, 42, 55, 57, 62, 65, 67, 79, 82, 92, 94, 94, 105, 106, 115, 122, 123, 123, 126, 137, 140, 147, 153, 184, 242, 242, 253, 253]}, "(0, ζ, 0)": {"ζ = 0": [0, 0, 0, 53, 56, 59, 65, 67, 70, 76, 89, 93, 98, 98, 101, 112, 114, 119, 122, 124, 126, 128, 145, 148, 153, 186, 242, 242, 252, 254], "ζ = 1/2*": [18, 20, 31, 49, 51, 57, 65, 67, 74, 77, 83, 93, 95, 97, 103, 107, 115, 120, 122, 126, 126, 131, 144, 147, 153, 185, 242, 242, 252, 253], "ζ = 1": [30, 34, 40, 42, 55, 57, 62, 65, 67, 79, 82, 92, 94, 94, 105, 106, 115, 122, 123, 123, 126, 137, 140, 147, 153, 184, 242, 242, 253, 253]}, "(0, 0, ζ)": {"ζ = 0": [0, 0, 0, 53, 56, 58, 65, 68, 71, 76, 88, 93, 94, 98, 100, 106, 114, 122, 123, 126, 126, 126, 129, 148, 179, 184, 232, 246, 252, 254], "ζ = 1/4*": [20, 24, 25, 48, 51, 56, 58, 64, 72, 85, 91, 94, 94, 97, 101, 106, 115, 123, 124, 125, 126, 127, 129, 141, 180, 184, 236, 246, 252, 253], "ζ = 1/2": [28, 28, 42, 42, 47, 47, 64, 64, 77, 77, 93, 93, 95, 95, 104, 104, 118, 118, 124, 124, 127, 127, 132, 132, 183, 183, 242, 242, 253, 253]}}, "density_of_states": {"bin_width_cm-1": 20, "percent_of_modes": [0, 5, 10, 15, 15, 14, 18, 3, 5, 2, 0, 5, 3, 4]}, "mean_frequency_cm-1": 118, "mean_frequency_by_element_cm-1": {"Ba": 81, "Mg": 206, "Sb": 98, "As": 122}, "debye_temperature_of_the_mean_frequency_K": 226, "widest_gap_cm-1": 31, "branch_groups": [{"branches": 26, "range_cm-1": [0, 186], "kinetic_energy_percent": {"Ba": 46, "As": 23, "Sb": 22}}, {"branches": 4, "range_cm-1": [217, 269], "kinetic_energy_percent": {"Mg": 91}}], "zero_point_energy_meV_per_atom": 21.9, "vibrational_free_energy_meV_per_atom": {"50 K": 21, "100 K": 14, "200 K": -14, "298 K": -53, "600 K": -217, "1000 K": -494}, "vibrational_entropy_J_per_K_mol_atoms": {"50 K": 7.4, "100 K": 18.5, "200 K": 33.5, "298 K": 42.9, "600 K": 60.1, "1000 K": 72.7}, "isochoric_heat_capacity_J_per_K_mol_atoms": {"50 K": 12.0, "100 K": 19.4, "200 K": 23.2, "298 K": 24.1, "600 K": 24.7, "1000 K": 24.9}, "isochoric_specific_heat_at_298_K_J_per_g_K": 0.243, "mean_on_site_force_constant_N_per_m": {"Ba": 62, "Mg": 66, "Sb": 81, "As": 70}, "rms_displacement_along_one_axis_at_298_K_Å": {"Ba": 0.121, "Mg": 0.122, "Sb": 0.115, "As": 0.105}, "rms_displacement_along_one_axis_at_0_K_Å": {"Ba": 0.043, "Mg": 0.063, "Sb": 0.042, "As": 0.046}, "rms_displacement_by_axis_at_298_K_Å": {"Ba": {"a": 0.114, "b": 0.119, "c": 0.13}, "Mg": {"a": 0.101, "b": 0.128, "c": 0.135}, "Sb": {"a": 0.095, "b": 0.103, "c": 0.142}, "As": {"a": 0.098, "b": 0.114, "c": 0.1}}}, "ground_state": {"method": "r²SCAN+rVV10", "program": "dft", "energy_above_hull_meV_per_atom": 30, "magnetic_order": "none"}, "notes_on_the_results": {"notes": ["The zone's boundary is listed only where a wave doubles the cell. The softest mode there has 61% of its kinetic energy on Ba and 30% on Sb. Ba moves furthest."]}, "run_times": {"this_property": ["r²SCAN+rVV10 single point (10 atoms, 80 k-points): 28 s on 4 vCPUs (AMD EPYC).", "r²SCAN+rVV10 single point, 80 runs: from 10 s (10 atoms, 80 k-points) to 31 s (20 atoms, 40 k-points) on 16 vCPUs (AMD EPYC), summing to 25 min.", "r²SCAN DFPT permittivity and Born charges with their ground state (10 atoms, 60 k-points, 270-point k-mesh for the density and further k-points of its own for the field's response): 88 s on 16 vCPUs (AMD EPYC).", "phonopy, phonon spectrum and thermal properties from given force constants (10 atoms): 2 s on 4 vCPUs (AMD EPYC).", "phonopy, phonon density of states from given force constants (10 atoms): 2 s on 4 vCPUs (AMD EPYC).", "phonopy, phonon dispersion from given force constants (10 atoms): 2 s on 4 vCPUs (AMD EPYC).", "Together these used 7.2 vCPU-hours."]}}